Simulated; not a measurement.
{"formula": "ScPt2", "space_group": "I4_1/amd", "property": "optical response and colour of a metal", "method": {"name": "r²SCAN", "program": "dft", "known_error": "In our tests on 21 metals, its reflectance near 633 nm missed the measured one by 4 percentage points in the median, but by 19 to 28 in copper, TiN and AuAl₂, and in an earlier test by 38 in VN."}, "notes": ["The spectrum is that of independent particles, without local fields or spin–orbit coupling. The free electrons' damping isn't calculated, but taken as 0.1 eV. The transitions between bands are smeared by 0.1 eV, and their lifetimes, which would smooth peaks and dips, are left out.", "A reflectance is a flat surface's at normal incidence, and the colour is that of its mirror reflection in daylight. They and ε are means over polarisations. The film is free-standing and has that mean ε, and the sunlight is AM1.5G. The sphere is far smaller than the wavelength, and a value for a range is a mean over photon energy.", "The lowest plasmon is taken as the first energy at which ε₁ rises through zero with an ε₂ under 2, or under 5 if that zero is sharp. The strongest peak of energy loss can lie far higher. Over 8 eV ε₁ often grazes zero, so the plasmon can be many eV wide, and another zero could have counted. Its energy hasn't been tested against measurement."], "values": {"unscreened_plasma_energy_of_free_electrons_eV": 3.92, "least_unscreened_plasma_energy_over_polarisations_eV": 2.64, "polarisation_of_plasmon_and_onset": "across c", "lowest_plasmon_eV": 12.16, "interband_onset_eV": null, "reflectance_percent": {"450 nm": 53, "550 nm": 53, "633 nm": 52, "650 nm": 52}, "permittivity_at_633_nm": {"ε1": 9.4, "ε2": 24}, "interband_ε2": {"0.5 eV": 36, "0.75 eV": 20, "1 eV": 22, "1.25 eV": 24, "1.5 eV": 25, "2 eV": 23, "3 eV": 20, "5 eV": 12}, "colour_CIELAB": {"L*": 78, "a*": 0, "b*": 0, "C*": 1}, "sunlight_absorbed_by_an_opaque_piece_percent": 46, "daylight_through_a_10_nm_film_percent": 18, "width_of_hyperbolic_range_eV": 0.0, "absorption_of_a_small_sphere_in_water_um2_per_um3": {"400 to 700 nm": 10, "700 to 1350 nm": 4.5}, "mean_interband_ε2_from_800_to_2500_nm": 24}, "structure": {"origin_choice": 2, "cell": {"a": 3.963, "c": 24.909}, "sites": [["Sc", "8e", 0, 0.25, 0.2982], ["Pt", "8e", 0, 0.25, 0.1242], ["Pt", "8e", 0, 0.25, 0.7912]], "relaxed_in": "r²SCAN", "starting_structure": "a calculated one, made by putting other elements into a structure from the Materials Project or the Crystallography Open Database and relaxing it with the learned potential PET-OMat"}, "ground_state": {"method": "r²SCAN", "program": "dft", "energy_above_hull_meV_per_atom": 0, "magnetic_order": "none"}, "notes_on_the_results": {"notes": ["The free electrons' plasma energy is 3.92 eV (4.4 across c and 2.6 along c). The plasmon is given for light polarised across c, where the crystal conducts best. That polarisation's ε₁ first rises through zero at 0.93 eV, but with an ε₂ of 21 that is too damped to count as a plasmon. The lowest zero that is sharp, or has little loss, is the plasmon at 12.16 eV.", "Up to 8 eV, the mean ε₂ of the transitions between bands has a local peak of 26 at 1.4 eV. For light polarised across c, the ε₂ of the transitions between bands is already over 1 at 0.3 eV, the lowest energy that is looked at, so no onset is given. A clear window, in which it stays under 1 just above the plasmon, is looked for only where the plasmon lies under 5 eV.", "At 633 nm, depending on the polarisation, it reflects 51% across c and 54% along c, a contrast of 3 points.", "The absorption of a small sphere of it in water has no strong, clear peak between 0.5 and 5 eV, but rises to 46 μm² per μm³ by 5 eV. The sphere's plasmon needs ε₁ near −3.5 and a small ε₂.", "From 2.77 eV to 3.66 eV, ε₁ is negative for one polarisation and positive for another, and that is the widest of several such stretches. But to count as hyperbolic it has to be larger in size than ε₂ in both, and no such range is 0.05 eV wide. Within that stretch it comes nearest at 2.88 eV, where ε is 3.6 + 21i across c and −5.1 + 27i along c."]}, "run_times": {"this_property": ["r²SCAN single point with independent-particle optics (12 atoms, 324 k-points, 119 empty bands, k·p interpolation between the k-points): 21 min on 4 vCPUs (AMD EPYC 9R45)."]}}